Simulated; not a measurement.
{"formula": "C30H30Dy2N2O16", "space_group": "P-1", "property": "electric field gradients and quadrupole couplings", "method": {"name": "r²SCAN+rVV10", "program": "our DFT code", "known_error": "In our tests on 74 crystals, 83 quadrupole couplings of various elements lay typically 10% from the measured ones, and within 25% four times in five, though small ones can be far off."}, "notes": ["The gradients are for atoms at rest. Vzz is the tensor's principal value of largest size. A coupling is the size of eQVzz/h, for the isotope's tabulated quadrupole moment Q (Stone, IAEA, INDC(NDS)-0833, 2021). A site's number counts its element's sites in the structure's order.", "Our tests had no ²H, and no ¹⁴N in a molecule. Where water or a CH₃, NH₃ or NH₄ group turns, a measured coupling is an average, and can be far smaller.", "Any hyperfine field from the 4f moments of Dy is left out.", "The remaining notes are on the crystal's structure and ground state.", "Dy is calculated as trivalent, with its 4f electrons held in the core, so their moment and levels are left out. Its PAW file is pslibrary's, regenerated with an added f projector that was set by agreement with VASP.", "The gap in r²SCAN+rVV10 is usually too narrow, but the 4f levels that are left out, above all Pr's and Tb's, can really lie inside a wide gap, and make the real one narrower still."], "caution": "Some of these results are doubtful; see the notes after them.", "structure": {"cell": {"a": 8.576, "b": 10.177, "c": 10.609, "alpha": 62.79, "beta": 70.95, "gamma": 81.84}, "sites": [["N", "2i", 0.1363, 0.2319, 0.2822], ["H", "2i", -0.0108, 0.8718, 0.4887], ["H", "2i", 0.0619, 0.6953, 0.5884], ["H", "2i", 0.0469, 0.3204, 0.8956], ["H", "2i", 0.0703, 0.1435, 0.1633], ["H", "2i", 0.104, 0.8497, 0.6101], ["H", "2i", 0.0784, 0.4093, 0.6112], ["H", "2i", 0.1376, 0.1514, 0.7324], ["H", "2i", 0.1943, 0.0261, 0.2768], ["H", "2i", 0.2391, 0.6355, 0.9697], ["H", "2i", 0.2315, 0.4137, 0.6631], ["H", "2i", 0.2916, 0.9533, 0.891], ["H", "2i", 0.2837, 0.1818, 0.1093], ["H", "2i", 0.3512, 0.3521, 0.1563], ["H", "2i", 0.4649, 0.7436, 0.6999], ["H", "2i", 0.5222, 0.9503, 0.7443], ["Dy", "2i", 0.3684, 0.564, 0.3437], ["C", "2i", 0.0139, 0.7981, 0.5938], ["C", "2i", 0.024, 0.3997, 0.9407], ["C", "2i", 0.078, 0.0848, 0.8494], ["C", "2i", 0.0866, 0.8891, 0.0874], ["C", "2i", 0.1339, 0.5777, 0.9824], ["C", "2i", 0.1578, 0.4764, 0.9233], ["C", "2i", 0.1638, 0.9748, 0.937], ["C", "2i", 0.1797, 0.7668, 0.1774], ["C", "2i", 0.173, 0.1404, 0.2038], ["C", "2i", 0.2419, 0.3326, 0.2525], ["C", "2i", 0.3267, 0.4474, 0.8441], ["C", "2i", 0.4386, 0.7635, 0.444], ["C", "2i", 0.4821, 0.8558, 0.6127], ["C", "2i", 0.4711, 0.8846, 0.4742], ["C", "2i", 0.512, 0.9707, 0.6378], ["O", "2i", 0.1091, 0.6866, 0.314], ["O", "2i", 0.1829, 0.4604, 0.5804], ["O", "2i", 0.2195, 0.4019, 0.3281], ["O", "2i", 0.3272, 0.7437, 0.1167], ["O", "2i", 0.3465, 0.3633, 0.7805], ["O", "2i", 0.3721, 0.7956, 0.3443], ["O", "2i", 0.449, 0.5072, 0.8388], ["O", "2i", 0.4767, 0.6306, 0.5182]], "relaxed_in": "r²SCAN+rVV10", "starting_structure": "a measured one from the Crystallography Open Database"}, "values": {"sites": {"N": {"Vzz_1e21_V_per_m2": -7.25, "asymmetry": 0.13, "Vzz_axis": "at 87° to its shortest bond (to C)", "isotope": "14N", "quadrupole_coupling_size_MHz": 3.58, "highest_NQR_line_MHz": 2.8}, "H1": {"Vzz_1e21_V_per_m2": 2.76, "asymmetry": 0.07, "isotope": "2H", "quadrupole_coupling_size_MHz": 0.191, "highest_NQR_line_MHz": 0.147}, "H2": {"Vzz_1e21_V_per_m2": 2.67, "asymmetry": 0.08, "isotope": "2H", "quadrupole_coupling_size_MHz": 0.185, "highest_NQR_line_MHz": 0.142}, "H3": {"Vzz_1e21_V_per_m2": 2.89, "asymmetry": 0.05, "isotope": "2H", "quadrupole_coupling_size_MHz": 0.2, "highest_NQR_line_MHz": 0.152}, "H4": {"Vzz_1e21_V_per_m2": 2.74, "asymmetry": 0.07, "isotope": "2H", "quadrupole_coupling_size_MHz": 0.189, "highest_NQR_line_MHz": 0.145}, "H5": {"Vzz_1e21_V_per_m2": 2.77, "asymmetry": 0.08, "isotope": "2H", "quadrupole_coupling_size_MHz": 0.192, "highest_NQR_line_MHz": 0.148}, "H6": {"Vzz_1e21_V_per_m2": 3.32, "asymmetry": 0.14, "isotope": "2H", "quadrupole_coupling_size_MHz": 0.23, "highest_NQR_line_MHz": 0.18}, "H7": {"Vzz_1e21_V_per_m2": 2.84, "asymmetry": 0.04, "isotope": "2H", "quadrupole_coupling_size_MHz": 0.196, "highest_NQR_line_MHz": 0.149}, "H8": {"Vzz_1e21_V_per_m2": 2.64, "asymmetry": 0.07, "isotope": "2H", "quadrupole_coupling_size_MHz": 0.182, "highest_NQR_line_MHz": 0.14}, "H9": {"Vzz_1e21_V_per_m2": 2.79, "asymmetry": 0.04, "isotope": "2H", "quadrupole_coupling_size_MHz": 0.193, "highest_NQR_line_MHz": 0.147}, "H10": {"Vzz_1e21_V_per_m2": 3.19, "asymmetry": 0.14, "isotope": "2H", "quadrupole_coupling_size_MHz": 0.22, "highest_NQR_line_MHz": 0.173}, "H11": {"Vzz_1e21_V_per_m2": 2.93, "asymmetry": 0.04, "isotope": "2H", "quadrupole_coupling_size_MHz": 0.202, "highest_NQR_line_MHz": 0.154}, "H12": {"Vzz_1e21_V_per_m2": 2.73, "asymmetry": 0.07, "isotope": "2H", "quadrupole_coupling_size_MHz": 0.188, "highest_NQR_line_MHz": 0.145}, "H13": {"Vzz_1e21_V_per_m2": 2.52, "asymmetry": 0.06, "isotope": "2H", "quadrupole_coupling_size_MHz": 0.174, "highest_NQR_line_MHz": 0.133}, "H14": {"Vzz_1e21_V_per_m2": 2.72, "asymmetry": 0.05, "isotope": "2H", "quadrupole_coupling_size_MHz": 0.188, "highest_NQR_line_MHz": 0.143}, "H15": {"Vzz_1e21_V_per_m2": 2.87, "asymmetry": 0.03, "isotope": "2H", "quadrupole_coupling_size_MHz": 0.198, "highest_NQR_line_MHz": 0.15}, "Dy": {"Vzz_1e21_V_per_m2": null}, "C1": {"Vzz_1e21_V_per_m2": 3.37, "asymmetry": 0.27}, "C2": {"Vzz_1e21_V_per_m2": 3.37, "asymmetry": 0.08}, "C3": {"Vzz_1e21_V_per_m2": 3.25, "asymmetry": 0.09}, "C4": {"Vzz_1e21_V_per_m2": 2.71, "asymmetry": 0.39}, "C5": {"Vzz_1e21_V_per_m2": 3.43, "asymmetry": 0.09}, "C6": {"Vzz_1e21_V_per_m2": 2.69, "asymmetry": 0.42}, "C7": {"Vzz_1e21_V_per_m2": 3.44, "asymmetry": 0.08}, "C8": {"Vzz_1e21_V_per_m2": 3.69, "asymmetry": 0.32}, "C9": {"Vzz_1e21_V_per_m2": 3.37, "asymmetry": 0.03}, "C10": {"Vzz_1e21_V_per_m2": 3.51, "asymmetry": 0.6}, "C11": {"Vzz_1e21_V_per_m2": 3.8, "asymmetry": 0.37}, "C12": {"Vzz_1e21_V_per_m2": 3.72, "asymmetry": 0.43}, "C13": {"Vzz_1e21_V_per_m2": 3.44, "asymmetry": 0.14}, "C14": {"Vzz_1e21_V_per_m2": 2.68, "asymmetry": 0.44}, "C15": {"Vzz_1e21_V_per_m2": 3.24, "asymmetry": 0.1}, "O1": {"Vzz_1e21_V_per_m2": -11.0, "asymmetry": 0.77, "isotope": "17O", "quadrupole_coupling_size_MHz": 6.82, "highest_NQR_line_MHz": 1.87}, "O2": {"Vzz_1e21_V_per_m2": -13.2, "asymmetry": 0.76, "isotope": "17O", "quadrupole_coupling_size_MHz": 8.16, "highest_NQR_line_MHz": 2.25}, "O3": {"Vzz_1e21_V_per_m2": -13.2, "asymmetry": 0.62, "isotope": "17O", "quadrupole_coupling_size_MHz": 8.18, "highest_NQR_line_MHz": 2.31}, "O4": {"Vzz_1e21_V_per_m2": -11.5, "asymmetry": 0.57, "isotope": "17O", "quadrupole_coupling_size_MHz": 7.12, "highest_NQR_line_MHz": 2.02}, "O5": {"Vzz_1e21_V_per_m2": -10.8, "asymmetry": 0.8, "isotope": "17O", "quadrupole_coupling_size_MHz": 6.67, "highest_NQR_line_MHz": 1.82}, "O6": {"Vzz_1e21_V_per_m2": -11.8, "asymmetry": 0.5, "isotope": "17O", "quadrupole_coupling_size_MHz": 7.28, "highest_NQR_line_MHz": 2.09}, "O7": {"Vzz_1e21_V_per_m2": -11.7, "asymmetry": 0.52, "isotope": "17O", "quadrupole_coupling_size_MHz": 7.27, "highest_NQR_line_MHz": 2.08}, "O8": {"Vzz_1e21_V_per_m2": -11.0, "asymmetry": 0.95, "isotope": "17O", "quadrupole_coupling_size_MHz": 6.79, "highest_NQR_line_MHz": 1.81}}}, "ground_state": {"method": "r²SCAN+rVV10", "program": "our DFT code", "energy_above_hull_meV_per_atom": 147, "magnetic_order_without_4f_moments": "none"}, "notes_on_the_results": {"notes": ["In 10²¹ V/m², Vzz comes out as +6.35 (asymmetry 0.93) at Dy. That isn't given as a value, since the 4f electrons are frozen as a round shell, which leaves out their own gradient.", "By Löwdin's projections, N's p orbital along the axis of Vzz holds 1.52 electrons, and the two across it 1.18 each on average. These counts move charge from anions to cations, so they compare only between sites with like neighbours, and to about 0.03 electron. In our tests such counts followed large changes of a gradient, but not always those of about 10%.", "Where the asymmetry is near 1, Vzz's sign and axis say little.", "The remaining notes are on the crystal's structure and ground state.", "Its volume ends 5% smaller than in the measured structure from which it began."]}, "run_times": {"this_property": ["Our DFT code, r²SCAN+rVV10 single point with electric field gradients (80 atoms, 60 k-points): 47 s on 16 vCPUs (AMD EPYC).", "Our DFT code, r²SCAN+rVV10 single point (80 atoms, 60 k-points): 69 s on 16 vCPUs (AMD EPYC).", "Together these used 31 vCPU-minutes."]}}